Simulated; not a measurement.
{"formula": "La2AgS4", "space_group": "P2_1/c", "property": "refractive index and optical absorption", "method": {"name": "r²SCAN by independent particles, moved to HSE06's gap, without excitons, local fields, phonons or spin–orbit coupling", "program": "dft", "known_error": "In our tests on 54 crystals with direct gaps over 1.2 eV, it missed the refractive index measured below the gap by 3% on average, while Abbe numbers were about a quarter too high, and absorption near the edge was often only half the measured."}, "notes": ["r²SCAN misplaces the f levels of La, so the transitions from or to them are unreliable.", "The onsets share the error of HSE06's gap. In our tests on 80 compounds of Cu or Ag, HSE06 missed the measured gap by 0.35 eV on average, and was usually too narrow.", "Coordinates of k are in the reciprocal axes of the conventional cell.", "The remaining notes are on the crystal's structure and ground state.", "r²SCAN puts Cu's and Ag's filled d levels too high, so such a compound's gap is typically 0.6 to 1.1 eV too narrow, and can close."], "structure": {"cell": {"a": 8.05, "b": 7.553, "c": 10.99, "beta": 103.01}, "sites": [["Ag", "4e", 0.168, 0.1073, 0.4775], ["La", "4e", 0.0597, 0.637, 0.3394], ["La", "4e", 0.4483, 0.6976, 0.1506], ["S", "4e", 0.075, 0.6988, 0.6001], ["S", "4e", 0.2438, 0.1131, 0.7128], ["S", "4e", 0.3332, 0.6021, 0.8823], ["S", "4e", 0.3935, 0.0427, 0.0314]], "relaxed_in": "r²SCAN", "starting_structure": "a guess, made by putting other elements into another crystal's structure, and relaxing or resizing it with learned potentials"}, "values": {"refractive_index_at_long_wavelengths": 2.63, "electronic_permittivity": 6.93, "refractive_index_at_589_nm": 2.83, "refractive_index_at_589_nm_by_polarisation": {"at 46° from a": 2.8, "along b": 2.84, "at 33° from c": 2.86}, "birefringence_at_long_wavelengths": 0.055, "birefringence_at_589_nm": 0.056, "abbe_number": 9.6, "onset_of_direct_absorption_at_1_per_μm_eV": 2.86, "onset_above_band_gap_eV": 0.17, "onset_of_direct_absorption_at_10_per_μm_eV": 3.37, "direct_absorption_at_589_nm_per_μm": 0, "efficiency_of_an_ideal_solar_cell_0.5_μm_thick_by_direct_absorption_percent": 6.0}, "ground_state": {"method": "r²SCAN", "program": "dft", "energy_above_hull_meV_per_atom": 28, "magnetic_order": "none"}, "notes_on_the_results": {"notes": ["Every transition is moved up by 0.58 eV, which makes the least direct gap 2.81 eV, as in HSE06. The band gap in HSE06 is 2.68 eV, and without phonons nothing is absorbed between the two.", "The transition across r²SCAN's least direct gap, at a point near k = (0.16, 0.32, 0.15), is weak: its Kane energy 2|p|²/m is 0.10 eV, as a mean over polarisations. The first transition at that point whose mean Kane energy is 1 eV or more lies 1.13 eV higher.", "Some polarisation reaches 1 per μm at 2.82 eV, and at 2.91 eV all of them do, a spread of 0.09 eV. The first polarisation lies along b and the last at 38° from a, 90° apart.", "Up to 10 eV, the mean ε₂, smoothed by 0.1 eV, has a peak of 9.1 at 5.6 eV.", "Sunlight (AM1.5G) offers 4.2 mA/cm² above the band gap of 2.68 eV, of which a film 500 nm thick on a mirror, with no reflection at its front, absorbs 2.7 by direct transitions. With only the radiative loss of a perfect absorber with that gap, a film's efficiency would be 6.0%."]}, "run_times": {"this_property": ["HSE06 single point with band energies (28 atoms, 18 k-points, bands at 10 k-points): 45 s on 32 vCPUs (AMD EPYC).", "r²SCAN single point with independent-particle optics (28 atoms, 30 k-points, 346 bands, k·p interpolation between the k-points): 82 s on 16 vCPUs (AMD EPYC).", "r²SCAN single point with independent-particle optics (28 atoms, 30 k-points, 1 k-point for the optics, 143 empty bands): 32 s on 16 vCPUs (AMD EPYC).", "Together these used 54 vCPU-minutes."]}}